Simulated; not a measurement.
{"formula": "Ag5In", "space_group": "R32", "property": "relaxed structure and formation energy", "method": {"name": "r²SCAN", "program": "dft", "known_error": "On alloys and other crystals with few anions or none in our tests, it missed measured formation enthalpies by 0.05 eV per atom and volumes by 1.5% on average. Its competing phases and elements may have used any of our builds. Put on one zero, their energies agreed within 0.13 meV per atom in nine of ten, but about one magnetic run in fifty ended in another state."}, "notes": ["A learned potential took the relaxation's first steps, and DFT finished it. No distortion of lower symmetry was looked for, except any that an order of spins or orbitals brings, so the crystal may be unstable against one.", "The hull is built from a list of measured and predicted phases of these elements, in the same method. Most of those were relaxed by a learned potential and then loosely by DFT, which in a few left the potential's cell as it was.", "In our tests the cohesive energies of 22 transition metals missed by 0.4 eV per atom on average, and a compound carries its elements' errors in proportion.", "The states at the Fermi level are averaged over about 0.1 eV.", "A label such as Ag1 counts that element's sites, in the structure's order.", "The formation energy is relative to fcc Ag and tetragonal In."], "structure": {"cell": {"a": 5.078, "c": 14.457}, "sites": [["Ag", "6c", 0, 0, 0.1661], ["Ag", "9d", 0.3334, 0, 0], ["In", "3b", 0, 0, 0.5]], "relaxed_in": "r²SCAN", "before_relaxation": {"source": "a calculated one, made by putting other elements into a structure from the Materials Project or the Crystallography Open Database and relaxing it with the learned potential PET-OMat", "space_group": "R32", "cell": {"a": 5.152, "c": 14.528}, "sites": [["Ag", "6c", 0, 0, 0.1668], ["Ag", "9d", 0.3318, 0, 0], ["In", "3b", 0, 0, 0.5]]}}, "values": {"formation_energy_eV_per_atom": -0.043, "energy_above_hull_meV_per_atom": 0, "cohesive_energy_eV_per_atom": 2.83, "band_gap_eV": 0.0, "states_at_fermi_level_per_eV_per_atom": 0.24, "unenhanced_sommerfeld_coefficient_mJ_per_K2_per_mol_of_atoms": 0.56, "density_g_per_cm3": 10.09, "volume_Å3_per_atom": 17.94, "magnetic_order": "none", "dimensions_of_bonding": 3, "is_polar": false, "nearest_neighbours_Å": {"Ag–Ag": 2.93, "Ag–In": 2.93}, "neighbours": {"Ag1": "3 In at 2.93 Å and 9 Ag (3 at 2.93, 3 at 2.94 and 3 at 2.95 Å) [anticuboctahedron]", "Ag2": "10 Ag (6 at 2.93, 2 at 2.94 and 2 at 2.95 Å) and 2 In at 2.94 Å [anticuboctahedron]", "In": "12 Ag (6 at 2.93 and 6 at 2.94 Å) [anticuboctahedron]"}, "lowest_mixture_of_other_formulas": [{"formula": "Ag7In", "space_group": "Fm-3m", "share_of_atoms": 0.667, "formation_energy_eV_per_atom": -0.032, "structure_is_from": "Alexandria"}, {"formula": "Ag3In", "space_group": "Pmmn", "share_of_atoms": 0.333, "formation_energy_eV_per_atom": -0.054, "structure_is_by_analogy": true}], "energy_above_that_mixture_meV_per_atom": -4}, "notes_on_the_results": {"notes": ["Another structure of this formula, one from Alexandria in space group C2/m, lies 4 meV per atom above the crystal, which counts as a tie, and has nearly the same volume.", "No lower state came from starting with parallel spins."]}, "run_times": {"relaxation_and_ground_state": ["The learned potential PET-MAD, first guess at the structure, which DFT may not use (6 atoms): 8 s on 4 vCPUs (Intel Xeon).", "r²SCAN single point, 5 runs (6 atoms): from 8 s (7×7×7 k-mesh, light settings) to 16 s (800 k-points) on 4 vCPUs (AMD EPYC), summing to 57 s.", "r²SCAN relaxation (6 atoms, 432 k-points, 6 steps): 16 s on 4 vCPUs (AMD EPYC).", "r²SCAN single point with band energies (6 atoms, 432 k-points, bands at 247 k-points): 18 s on 4 vCPUs (AMD EPYC).", "Together these used 6.6 vCPU-minutes."]}}